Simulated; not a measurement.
{"formula": "Ca2Mn2O2SeS", "space_group": "Cm", "property": "magnetic ground state among collinear orders", "method": {"name": "r²SCAN", "program": "our DFT code", "known_error": "On insulators without a U in our tests, it told rightly whether a magnet has a net moment or is an antiferromagnet in 124 of 135, missed measured ordered moments by 0.4 μB on average, and gave an order to 9 of 22 that really have none. Its competing phases and elements may have used any of our builds. Put on one zero, their energies agreed within 0.13 meV per atom in nine of ten, but about one magnetic run in fifty ended in another state."}, "notes": ["The moments are spins alone, and a site's is that within a sphere whose radius is about 0.4 of its atom's shortest bond.", "A label such as Mn1 counts that element's sites, in the structure's order."], "caution": "Some of these results are doubtful; see the notes after them.", "structure": {"cell": {"a": 13.447, "b": 3.821, "c": 5.857, "beta": 89.86}, "sites": [["Ca", "2a", 0, 0, 0], ["Ca", "2a", 0.3273, 0, 0.4977], ["Mn", "2a", 0.6029, 0, 0.596], ["Mn", "2a", 0.711, 0, 0.115], ["O", "2a", 0.5892, 0, 0.9367], ["O", "2a", 0.7339, 0, 0.4481], ["Se", "2a", 0.3263, 0, 0.9927], ["S", "2a", -0.0029, 0, 0.4937]], "relaxed_in": "r²SCAN", "starting_structure": "a calculated one from the Open Quantum Materials Database"}, "values": {"magnetic_order": "antiferromagnetic", "kind_of_order_is_decided_in_this_method": true, "net_moment_μB_per_formula_unit": 0.0, "site_moments_μB": {"Mn1": [3.75, -3.75], "Mn2": [3.7, -3.7]}, "list_of_orders": [{"order": "the ground state's order (spins opposed in all of the Mn1–Mn2 pairs at 3.28 Å, all at 3.37 Å, all of the Mn1–Mn1 pairs at 3.83 Å and half of the Mn1–Mn2 pairs at 6.27 Å)", "energy_meV_per_magnetic_atom": -143}, {"order": "spins opposed in all of the Mn1–Mn2 pairs at 3.28 Å, none at 3.37 Å, all of the Mn1–Mn1 pairs at 3.83 Å and half of the Mn1–Mn2 pairs at 6.27 Å", "energy_meV_per_magnetic_atom": -105}, {"order": "spins opposed in none of the Mn1–Mn2 pairs at 3.28 Å, all at 3.37 Å, all of the Mn1–Mn1 pairs at 3.83 Å and half of the Mn1–Mn2 pairs at 6.27 Å", "energy_meV_per_magnetic_atom": -96}, {"order": "parallel spins", "energy_meV_per_magnetic_atom": 0}]}, "ground_state": {"method": "r²SCAN", "program": "our DFT code", "energy_above_hull_meV_per_atom": 0}, "repeats": [{"of": "relaxation and ground state", "report": ["VASP relaxed Ca₂Mn₂O₂SeS again in r²SCAN, from our DFT code's structure but with its own starting spins, with VASP's own PAW files and energies of the elements. Our DFT code's values are in brackets.", "It has space group Cm, with a = 13.444 Å (13.447 Å), b = 3.818 Å (3.821 Å), c = 5.859 Å (5.857 Å), β = 89.87° (89.86°), and no atom shifted by more than 0.006 Å within the cell.", "Formation energy: −2.166 eV per atom (−2.159).", "Volume: 18.80 Å³ per atom (18.81).", "Gap: 2.41 eV (2.40).", "Net moment: 0.00 μB per formula unit (0.00).", "Largest site moment: 3.75 μB (3.75).", "Magnetism: antiferromagnetic, with no net moment. Spins are opposed in all of the Mn1–Mn2 pairs at 3.17 Å and in all at 3.37 Å. The moments within atomic spheres, whose radii are about 0.4 of each atom's shortest bond and so grow with it, are Mn1 ±3.75, Mn2 ±3.71 μB.", "This is the lowest state found from 12 collinear starts. On the structure relaxed from parallel spins, rougher runs with fewer k-points give the states these energies in meV per Mn, by the share of pairs that are opposed: this order (all of Mn1–Mn2 at 3.29 Å, all at 3.37 Å, all of Mn1–Mn1 at 3.83 Å and half of Mn1–Mn2 at 6.26 Å), −143; all of Mn1–Mn2 at 3.29 Å, none at 3.37 Å, all of Mn1–Mn1 at 3.83 Å and half of Mn1–Mn2 at 6.26 Å, −105; none of Mn1–Mn2 at 3.29 Å, all at 3.37 Å, all of Mn1–Mn1 at 3.83 Å and half of Mn1–Mn2 at 6.26 Å, −96; parallel, 0. With each relaxed and with the full k-points, this state lies 154 meV per Mn below parallel spins. The list leaves out further states, from −93 up."], "run_times": {"this_calculation": ["VASP, r²SCAN single point, 9 runs (spin-polarised, light settings): from 2.6 min (8 atoms, 36 k-points) to 10 min (16 atoms, 24 k-points) on 4 vCPUs (AMD EPYC), summing to 68 min.", "VASP, r²SCAN single point, 6 runs (spin-polarised): from 3.5 min (16 atoms, 24 k-points, light settings) to 12 min (16 atoms, 72 k-points) on 16 vCPUs (AMD EPYC), summing to 34 min.", "The learned potential PET-OMat, finite-difference Hessian to precondition DFT's relaxation, 2 runs: 7 s (8 atoms) and 13 s (16 atoms) on 4 vCPUs (AMD EPYC).", "VASP, r²SCAN relaxation, 2 runs (spin-polarised): 9.9 min (8 atoms, 36 k-points, 6 steps) and 20 min (16 atoms, 18 k-points, 5 steps) on 16 vCPUs (AMD EPYC).", "VASP, r²SCAN single point with band energies (16 atoms, 72 k-points, bands at 188 k-points, spin-polarised): 27 min on 32 vCPUs (AMD EPYC).", "Together these used 36 vCPU-hours."]}}], "notes_on_the_results": {"notes": ["By their coarse meshes of k-points, the list's energies can be several meV off.", "Spins are opposed in all of the Mn1–Mn2 pairs at 3.17 Å and in all at 3.37 Å.", "This is the lowest state found from 12 collinear starts. The list's distances and energies, per Mn, are from rougher runs with fewer k-points, on the structure relaxed from parallel spins. With the two compared states relaxed and with the full k-points, this state lies 155 meV per Mn below parallel spins. The list leaves out further states, from −94 up.", "Without a U, the gap in r²SCAN of a compound with moments on an open d shell can be several times too narrow."]}}